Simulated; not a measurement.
{"formula": "Sc6Rh2Sn", "space_group": "Immm", "property": "Bader charges", "method": {"name": "r²SCAN, with Bader's analysis of the density", "program": "our DFT code", "known_error": "In our tests on over 100 crystals, our DFT code's and VASP's mean charges of an element differed by 0.01 e in the median, and by about 0.3 e at most, in perchlorates, where our DFT code's match a calculation with all the electrons."}, "notes": ["Sites are numbered by element in the order of the structure's list, and are given only where an element's atoms differ by 0.05 e or more.", "A Bader charge is not an oxidation state: in a salt it's usually smaller, and in an alloy it also counts how the atoms share the space.", "Our own script averages the atoms' charges, and gives any maximum of the density on a bond between two like atoms of a non-metal or metalloid to those atoms.", "Electrons between the atoms, as in an electride, count as an atom's unless the density has a maximum there.", "The values leave out spin–orbit coupling."], "structure": {"cell": {"a": 8.867, "b": 8.969, "c": 9.648}, "sites": [["Sc", "8l", 0, 0.2912, 0.2371], ["Sc", "8m", 0.1972, 0, 0.1717], ["Sc", "8n", 0.2886, 0.3149, 0], ["Rh", "4g", 0, 0.1632, 0], ["Rh", "4i", 0, 0, 0.3632], ["Sn", "2b", 0, 0.5, 0.5], ["Sn", "2d", 0.5, 0, 0.5]], "relaxed_in": "r²SCAN", "starting_structure": "a calculated one from the Alexandria database"}, "values": {"mean_charges_e": {"Sc": 1.22, "Rh": -2.54, "Sn": -2.25}, "charges_of_unlike_sites_e": {"Sc1": 1.02, "Sc2": 1.29, "Sc3": 1.36, "Rh1": -2.45, "Rh2": -2.63, "Sn1": -2.55, "Sn2": -1.96}, "mean_basin_volumes_Å3": {"Sc": 14.9, "Rh": 30.9, "Sn": 40.7}}, "ground_state": {"method": "r²SCAN", "program": "our DFT code", "energy_above_hull_meV_per_atom": 35, "magnetic_order": "none"}, "run_times": {"this_property": ["Our DFT code, r²SCAN single point with Bader charges (18 atoms, 256 k-points): 21 s on 16 vCPUs (AMD EPYC)."]}}